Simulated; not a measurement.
{"formula": "Mg6NiFeO8", "space_group": "Pmmm", "property": "band gap and magnetic moments under pressure", "method": {"name": "r²SCAN+U (U = 2.4 eV on Ni and 2.5 eV on Fe), from cells of slightly less and more volume with the shape and atoms relaxed, at 0 K", "program": "dft", "known_error": "In our tests of r²SCAN on nine mostly stiff crystals without moments, the gap's dE/d ln V was on average 1.0 eV from the measured one and its dE/dP 7 meV per GPa, though a soft crystal's error per GPa can be many times that, and those tests say nothing of a magnet's slopes."}, "notes": ["The remaining notes are on the crystal's structure and ground state.", "In our tests on oxides, the gap in r²SCAN with a U missed measured ones by 0.5 eV on average, and was about as often too wide as too narrow.", "r²SCAN+U can choose the wrong magnetic order, or give one to a crystal that really has none.", "With a U, an order of the d orbitals can distort a crystal far more than it really does."], "caution": "Some of these results are doubtful; see the notes after them.", "values": {"gap_slope_with_pressure_meV_per_GPa": 2.4, "gap_slope_with_log_volume_eV": -0.42, "least_direct_gap_slope_with_log_volume_eV": null, "log_moment_slope_with_log_volume": 0.1, "hydrostatic_bulk_modulus_GPa": 173}, "structure": {"cell": {"a": 4.19, "b": 4.235, "c": 8.469}, "sites": [["Mg", "1a", 0, 0, 0], ["Mg", "1c", 0, 0, 0.5], ["Mg", "2r", 0, 0.5, 0.2456], ["Mg", "2s", 0.5, 0, 0.2488], ["Ni", "1f", 0.5, 0.5, 0], ["Fe", "1h", 0.5, 0.5, 0.5], ["O", "1b", 0.5, 0, 0], ["O", "1d", 0.5, 0, 0.5], ["O", "1e", 0, 0.5, 0], ["O", "1g", 0, 0.5, 0.5], ["O", "2q", 0, 0, 0.2504], ["O", "2t", 0.5, 0.5, 0.2443]], "relaxed_in": "r²SCAN+U (U = 2.4 eV on Ni and 2.5 eV on Fe)", "starting_structure": "a calculated one from the Alexandria database"}, "ground_state": {"method": "r²SCAN+U", "program": "dft", "energy_above_hull_meV_per_atom": 18, "band_gap_eV": 2.5, "magnetic_order": "antiferromagnetic"}, "notes_on_the_results": {"notes": ["With 2% less and more volume (steps of 0.02 in ln V), and the shape and atoms relaxed, in the same magnetic order, the pressure changes by +3.61 and −3.32 GPa, which is a bulk modulus of 173 GPa. Each 1% of volume changes a by 0.31%, b by 0.35% and c by 0.35%.", "The r²SCAN+U gap changes by +9 meV when squeezed and by −8 meV when stretched, so dE/d ln V is −0.42 eV and dE/dP is 2.4 meV per GPa.", "The least direct gap is given no slope, since the cell folds the bands of a smaller one.", "The integral of the spin density's size, which is 0.35 μB per atom, changes by −0.21% when squeezed and by +0.20% when stretched, so d ln m/d ln V is 0.10.", "Its elastic constants didn't settle whether the structure is mechanically stable, and these results are for it with its symmetry kept.", "A slope of under 1 eV in the volume is within the method's error, so even its sign is unsure.", "The remaining notes are on the crystal's structure and ground state.", "The crystal's structure is within 0.1 Å of space group P4/mmm.", "The crystal's relaxation began in space group P4/mmm with 16 atoms in the primitive cell, and didn't keep that symmetry.", "The lowest calculated mixture of competing phases rests on the fitted energy of Ni, with which that metal's compounds are usually off by 0.1 eV for each of its atoms, and seldom by over 0.3. Alloys and other metal-rich compounds of Ni are left out in r²SCAN+U, and one of them might lower the mixture."]}, "run_times": {"this_property": ["r²SCAN+U relaxation in a fixed cell, 7 runs (32 atoms, 150 k-points, spin-polarised): from 16 s (1 step) to 77 s (4 steps) on 16 vCPUs (AMD EPYC), summing to 5.2 min.", "r²SCAN+U single point with band energies, 3 runs (32 atoms, 150 k-points, bands at 54 k-points, spin-polarised): 32 to 40 s each on 16 vCPUs (AMD EPYC), summing to 1.8 min.", "Together these used 1.9 vCPU-hours."]}}